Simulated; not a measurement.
{"material": "amorphous ZrO₂", "defect": "C in place of O", "method": "These results are calculated by density functional theory, in the hybrid HSE06 unless a key names another functional. The film is modelled by 6 periodic cells, with no surface, which were chosen from 12 for a low energy and a wide gap. First the learned potential PET-MAD-S 1.6 quenched them from the melt at about 70 K/ps, with springs to keep hot anions from pairing. r²SCAN then aged each by keeping whichever of over 100 local disturbances lowered it, and r²SCAN+rVV10 relaxed it to zero stress. Plain r²SCAN then relaxed its atoms once more. Each site is a random O atom of a cell. The film only relaxes about the defect, and isn't melted or annealed with it, so an impurity that was there during growth may be bonded otherwise. Our plane-wave PAW DFT code relaxed each charge at fixed volume and spin, first in r²SCAN (500 eV) from distorted starts and from the neighbouring charges' structures, and then in HSE06 (450 eV) from the best of those, at Γ. Spin–orbit coupling and zero-point motion are left out. Charged cells have Kumagai and Oba's correction, and vertical levels that of Gake et al., both in our own code, with the film's dielectric constants from perturbation theory in r²SCAN, at Γ in one to three of its cells.", "known_error": "In our tests, mostly on vacancies, H and main-group guests in oxides and nitrides, a site's thermodynamic level in HSE06 moved by 0.05 eV in VASP at the same structures (root mean square), by 0.2 in a cell four times as large, and by 0.2 with 60% more starts, which moved a mean of six sites by 0.1. Most hardly moved, and a few by 1 eV or more. Those starts moved HSE06's vertical levels by 0.4 eV, and formation energies in both HSE06 and r²SCAN by 0.2, apart from two sites in Si₃N₄. Where we compared them, HSE06's gaps of such cells lay from about 1.5 eV under measured ones (SiO₂ and AlN) to about 1 over (Nb₂O₅), so whether a level near an edge is in a real film's gap isn't settled.", "check_against_measurements": "In HSE06, eleven vertical levels in amorphous oxides were 0.9 eV from measured absorption, photoemission and detrapping energies (root mean square), which misses our bar of 0.6, though an absorption also has the attraction that these leave out. The error in a change was 1.2 eV, against 2.1 for predicting none. HSE06's thermodynamic levels in two silicate glasses failed against redox potentials in melts: under 80% of pairs were in order, and changes were worse than predicting none. A melt compensates each charge and these cells don't, and the errors follow the defect's charge, by about 1 eV for each unit.", "definitions": "A level is the Fermi level at which two relaxed charges are equal in energy, whatever barrier lies between them. A vertical level keeps the atoms of its first charge, and has no attraction between electron and hole. Each method's edges are its own highest filled and lowest empty levels of the same cell with nothing added. They can be tail states, and they and the film's own traps can lie on the miscoordinated atoms that a fast quench leaves. U is the level at which a charge gains an electron less that at which it loses one. It is given only at sites where every carrier is on or beside the defect, so its mean needn't be the difference of the mean levels. A carrier counts as spread if under about half of it lies in a sphere of 15 atoms' volume. So small a cell can't hold a shallow, hydrogen-like state. A state with no unpaired electron is spin-restricted. Each method has its own state of each charge, which is the lowest that it found, except that one with a spread carrier has to be 0.7 eV lower to count, and one with a carrier trapped elsewhere 0.5 eV. Charges that weren't tried can be lower, as the film itself can trap further carriers. A bond is any contact within 0.45 Å of the covalent radii's sum that no third atom bridges at over 80°. Formation energies have the Fermi level at the method's own valence edge, and exchange atoms with graphite and O₂ molecules. They leave out what the glass itself gained, where undoing the defect shows a gain. An atom's spin or share is that in its Voronoi cell.", "charges_tried": ["+2", "+1", "0", "−1", "−2"], "site": "5 of 6", "place_angstrom": [10.89, 10.2, 6.5], "bonds_of_the_O_that_was_there_in_r2scan": "Zr at 2.06, Zr at 2.14, Zr at 2.21 Å", "the_host_cells_atoms_by_number_of_bonds_in_r2scan": {"O": {"2": 2, "3": 42, "4": 27, "5": 1}, "Zr": {"5": 1, "6": 13, "7": 16, "8": 6}}, "structure_before_relaxing_made_from_the_r2scan_host": {"lattice_angstrom": [[11.204, 0.225, 0.148], [0.222, 10.818, -0.21], [0.147, -0.21, 11.094]], "positions_angstrom": {"O1": [0.36, 4.47, 8.98], "O2": [2.7, 1.7, 4.26], "O3": [1.97, 10.28, 7.81], "O4": [10.08, 2.82, 10.54], "O5": [5.48, 2.83, 4.78], "O6": [5.04, 0.45, 3.21], "O7": [6.17, 8.89, 4.09], "O8": [1.92, 9.09, 10.5], "O9": [4.14, 3.15, 9.76], "O10": [0.84, 1.11, 2.37], "O11": [7.77, 1.85, 2.73], "O12": [2.63, 1.55, 0.39], "O13": [1.19, 3.8, 0.32], "O14": [4.67, 7.08, 9.78], "O15": [3.24, 2.9, 6.46], "O16": [1.28, 7.68, 4.29], "O17": [2.52, 5.21, 7.84], "O18": [7.47, 0.06, 6.06], "O19": [2.7, 5.44, 1.47], "O20": [10.28, 1.81, 4.56], "O21": [6.87, 7.38, 0.7], "O22": [0.3, 4.13, 6.04], "O23": [10.19, 2.56, 7.76], "O24": [10.8, 9.93, 1.43], "O25": [4.38, 7.54, 1.71], "O26": [7.12, 6.85, 3.22], "O27": [11.03, 7.25, 10.78], "O28": [4.79, 0.23, 5.97], "O29": [9.69, 4.94, 4.52], "O30": [9.7, 10.87, 9.05], "O31": [9.7, 5.46, 0.85], "O32": [10.07, 2.91, 2.05], "O33": [9.14, 7.84, 1.9], "O34": [2.51, 10.11, 5.38], "O35": [2.15, 5.13, 4.26], "O36": [9.0, 8.88, 10.55], "O37": [9.23, 0.97, 0.76], "O38": [6.36, 2.26, 7.9], "O39": [8.51, 8.19, 6.68], "O40": [6.8, 10.05, 9.03], "O41": [8.43, 10.26, 3.4], "O42": [9.81, 7.74, 4.38], "O43": [4.18, 0.34, 8.48], "O44": [7.2, 5.64, 5.64], "O45": [0.42, 6.78, 6.59], "O46": [3.89, 7.79, 4.62], "O47": [4.35, 9.53, 10.66], "O48": [1.83, 1.82, 8.64], "O49": [10.95, 10.18, 3.94], "O50": [1.6, 7.66, 1.62], "O51": [2.91, 10.03, 2.82], "O52": [8.48, 4.42, 7.31], "O53": [7.82, 2.66, 5.45], "O54": [4.72, 5.53, 3.45], "O55": [4.66, 5.13, 5.95], "O56": [5.74, 7.42, 6.9], "O57": [7.32, 7.23, 9.29], "O58": [0.99, 1.46, 6.32], "O59": [2.79, 7.69, 7.61], "O60": [0.53, 0.34, 10.2], "O61": [7.14, 1.96, 10.75], "O62": [0.31, 8.46, 8.47], "O63": [6.81, 9.99, 0.74], "O64": [9.6, 6.25, 8.82], "O65": [7.54, 4.67, 2.09], "O66": [2.15, 6.25, 10.26], "O67": [5.98, 4.94, 8.21], "O68": [3.77, 3.03, 2.38], "O69": [11.19, 6.23, 2.79], "O70": [7.97, 4.44, 10.28], "O71": [5.27, 4.54, 0.44], "Zr72": [6.42, 3.89, 6.37], "Zr73": [3.07, 7.94, 0.08], "Zr74": [6.74, 1.24, 4.27], "Zr75": [5.82, 5.89, 1.76], "Zr76": [6.13, 8.51, 10.31], "Zr77": [9.62, 4.12, 9.04], "Zr78": [8.42, 3.24, 0.89], "Zr79": [3.2, 1.03, 2.34], "Zr80": [0.26, 2.06, 0.53], "Zr81": [7.96, 0.06, 10.62], "Zr82": [11.11, 0.8, 8.26], "Zr83": [11.08, 8.49, 2.81], "Zr84": [0.84, 6.49, 8.65], "Zr85": [8.92, 6.85, 10.73], "Zr86": [10.99, 9.47, 10.43], "Zr87": [6.07, 3.49, 9.68], "Zr88": [9.68, 0.8, 2.75], "Zr89": [4.27, 6.28, 7.85], "Zr90": [3.67, 3.69, 4.51], "Zr91": [6.09, 0.3, 7.6], "Zr92": [0.67, 5.75, 0.69], "Zr93": [7.34, 8.83, 2.36], "Zr94": [0.93, 0.61, 4.47], "Zr95": [1.55, 3.49, 7.53], "Zr96": [9.26, 9.5, 5.44], "Zr97": [7.84, 6.55, 7.5], "Zr98": [3.29, 3.73, 0.51], "Zr99": [2.96, 0.88, 6.88], "Zr100": [2.69, -0.08, 9.9], "Zr101": [9.7, 3.31, 5.79], "Zr102": [1.42, 8.63, 6.53], "Zr103": [9.01, 5.92, 2.86], "Zr104": [5.75, 6.85, 4.9], "Zr105": [2.85, 6.77, 3.14], "Zr106": [4.32, 9.78, 4.24], "Zr107": [0.25, 5.83, 4.84], "C108": [10.89, 10.2, 6.5]}}, "gap_in_hse06_ev": 5.26, "gap_in_r2scan_ev": 4.09, "levels": [{"charges": "+2/+1", "above_valence_edge_in_hse06_ev": 3.36, "below_conduction_edge_in_hse06_ev": 1.9, "above_valence_edge_in_r2scan_ev": 2.36}, {"charges": "+1/0", "above_valence_edge_in_hse06_ev": 2.93, "below_conduction_edge_in_hse06_ev": 2.33, "above_valence_edge_in_r2scan_ev": 2.17}, {"charges": "0/−1", "above_valence_edge_in_hse06_ev": 3.75, "below_conduction_edge_in_hse06_ev": 1.51, "above_valence_edge_in_r2scan_ev": 2.85}, {"charges": "−1/−2", "above_valence_edge_in_hse06_ev": 3.17, "below_conduction_edge_in_hse06_ev": 2.09, "above_valence_edge_in_r2scan_ev": 2.45}, {"charges": "+2/0", "above_valence_edge_in_hse06_ev": 3.15, "below_conduction_edge_in_hse06_ev": 2.11, "above_valence_edge_in_r2scan_ev": 2.26}, {"charges": "0/−2", "above_valence_edge_in_hse06_ev": 3.46, "below_conduction_edge_in_hse06_ev": 1.8, "above_valence_edge_in_r2scan_ev": 2.65}], "vertical_levels": [{"from_charge": "+1", "to_charge": "+2", "above_valence_edge_in_hse06_ev": 1.69, "below_conduction_edge_in_hse06_ev": 3.56}, {"from_charge": "+1", "to_charge": "0", "above_valence_edge_in_hse06_ev": 3.94, "below_conduction_edge_in_hse06_ev": 1.32}, {"from_charge": "0", "to_charge": "+1", "above_valence_edge_in_hse06_ev": 1.86, "below_conduction_edge_in_hse06_ev": 3.4}, {"from_charge": "−1", "to_charge": "0", "above_valence_edge_in_hse06_ev": 1.76, "below_conduction_edge_in_hse06_ev": 3.5}, {"from_charge": "−1", "to_charge": "−2", "above_valence_edge_in_hse06_ev": 4.43, "below_conduction_edge_in_hse06_ev": 0.83}, {"from_charge": "−2", "to_charge": "−1", "above_valence_edge_in_hse06_ev": 1.99, "below_conduction_edge_in_hse06_ev": 3.27}], "u_by_charge_in_hse06_ev": {"+1": -0.44, "0": 0.82, "−1": -0.58}, "states_in_hse06": [{"charge": "+2", "unpaired_electrons": 0, "carriers": "on or beside the defect", "lowest_of_the_charges_tried_at_fermi_levels": "below 3.15 eV", "formation_energy_in_r2scan_ev": 2.98, "correction_included_in_hse06_ev": 0.3, "bonds_of_the_added_C": "O at 1.39, O at 1.41, Zr at 2.18, Zr at 2.26, Zr at 2.36 Å", "new_bonds_between_anions": ["O30–C108 at 1.39 Å", "O62–C108 at 1.41 Å"], "other_minima": [{"uncorrected_energy_over_this_in_hse06_ev": 0.54, "unpaired_electrons": 2}], "unpaired_electrons_tried_in_either_method": [0, 2], "starts": {"HSE06": 3, "r²SCAN": 15}, "largest_force_ev_per_angstrom": 0.043, "relaxed_positions_of_atoms_that_moved_over_0.15_angstrom": {"O3": [2.12, 10.22, 7.81], "O11": [7.73, 1.65, 2.55], "O24": [10.82, 9.94, 1.7], "O30": [9.79, 10.51, 7.43], "O36": [8.98, 9.04, 10.6], "O37": [9.37, 0.77, 0.58], "O39": [8.26, 8.12, 6.62], "O40": [6.85, 10.18, 9.27], "O49": [11.07, 10.05, 4.38], "O51": [2.85, 10.17, 2.87], "O58": [0.99, 1.27, 6.28], "O59": [2.61, 7.63, 7.73], "O62": [-0.1, 8.66, 8.36], "O63": [6.64, 9.94, 0.95], "Zr81": [7.66, 0.07, 11.12], "Zr82": [11.32, 0.8, 8.16], "Zr83": [11.08, 8.45, 3.05], "Zr86": [10.97, 9.56, 10.79], "Zr93": [7.4, 8.77, 2.5], "Zr94": [1.02, 0.57, 4.35], "Zr96": [9.18, 9.46, 5.61], "Zr102": [1.5, 8.62, 6.37], "C108": [10.81, 9.57, 7.31]}}, {"charge": "+1", "unpaired_electrons": 1, "carriers": "on or beside the defect", "formation_energy_in_r2scan_ev": 5.34, "correction_included_in_hse06_ev": 0.08, "bonds_of_the_added_C": "O at 1.35, Zr at 2.25, Zr at 2.27, Zr at 2.35 Å", "new_bonds_between_anions": ["O62–C108 at 1.35 Å"], "atoms_with_most_spin": [{"atom": "C108", "spin": 0.52}, {"atom": "O62", "spin": 0.18, "from_the_added_atom_angstrom": 1.3, "bonds": "C at 1.35, Zr at 2.44, Zr at 2.48 Å"}], "unpaired_electrons_tried_in_either_method": [1, 3], "starts": {"HSE06": 1, "r²SCAN": 15}, "largest_force_ev_per_angstrom": 0.02, "relaxed_positions_of_atoms_that_moved_over_0.15_angstrom": {"O8": [1.85, 9.0, 10.27], "O27": [11.06, 7.37, 10.59], "O30": [9.69, 10.99, 9.14], "O31": [9.74, 5.59, 0.75], "O39": [8.38, 8.1, 6.62], "O49": [11.0, 10.15, 4.12], "O58": [0.94, 1.31, 6.3], "O59": [2.67, 7.61, 7.72], "O62": [-0.01, 8.75, 8.09], "Zr86": [10.98, 9.59, 10.59], "Zr102": [1.61, 8.53, 6.31], "C108": [10.83, 9.6, 7.09]}}, {"charge": "0", "unpaired_electrons": 0, "carriers": "on or beside the defect", "lowest_of_the_charges_tried_at_fermi_levels": "above 3.15 eV and below 3.46 eV", "formation_energy_in_r2scan_ev": 7.51, "bonds_of_the_added_C": "O at 1.47, Zr at 2.14, Zr at 2.19, Zr at 2.23 Å", "new_bonds_between_anions": ["O62–C108 at 1.47 Å"], "unpaired_electrons_tried_in_either_method": [0, 2], "starts": {"HSE06": 1, "r²SCAN": 18}, "largest_force_ev_per_angstrom": 0.038, "relaxed_positions_of_atoms_that_moved_over_0.15_angstrom": {"O8": [1.86, 8.99, 10.26], "O27": [11.06, 7.35, 10.57], "O30": [9.68, 10.99, 9.15], "O31": [9.74, 5.59, 0.76], "O39": [8.3, 8.04, 6.59], "O59": [2.65, 7.59, 7.77], "O62": [0.0, 8.82, 8.08], "Zr84": [0.95, 6.52, 8.56], "Zr96": [9.2, 9.35, 5.53], "Zr97": [7.74, 6.44, 7.56], "Zr102": [1.54, 8.61, 6.36], "C108": [10.83, 9.68, 6.96]}}, {"charge": "−1", "unpaired_electrons": 1, "carriers": "on or beside the defect", "formation_energy_in_r2scan_ev": 10.36, "correction_included_in_hse06_ev": 0.08, "bonds_of_the_added_C": "Zr at 2.12, Zr at 2.20, Zr at 2.20, Zr at 2.86 Å", "atoms_with_most_spin": [{"atom": "C108", "spin": 0.69}], "unpaired_electrons_tried_in_either_method": [1], "starts": {"HSE06": 1, "r²SCAN": 14}, "largest_force_ev_per_angstrom": 0.02, "relaxed_positions_of_atoms_that_moved_over_0.15_angstrom": {"O59": [2.72, 7.64, 7.75]}}, {"charge": "−2", "unpaired_electrons": 0, "lowest_of_the_charges_tried_at_fermi_levels": "above 3.46 eV", "formation_energy_in_r2scan_ev": 12.8, "correction_included_in_hse06_ev": 0.29, "bonds_of_the_added_C": "Zr at 2.11, Zr at 2.12, Zr at 2.15, Zr at 2.34 Å", "unpaired_electrons_tried_in_either_method": [0], "starts": {"HSE06": 1, "r²SCAN": 8}, "largest_force_ev_per_angstrom": 0.039, "relaxed_positions_of_atoms_that_moved_over_0.15_angstrom": {"O2": [2.54, 1.65, 4.35], "O9": [4.17, 3.04, 9.88], "O49": [10.81, 10.19, 3.81], "O51": [3.02, 9.91, 2.75], "O58": [1.01, 1.56, 6.44], "O59": [2.74, 7.63, 7.78], "Zr79": [2.95, 1.01, 2.47], "Zr94": [0.7, 0.49, 4.77], "C108": [10.98, 10.31, 6.35]}}]}